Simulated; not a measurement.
{"formula": "Ca3Cr3N5", "space_group": "P-1", "property": "orbital make-up of the electronic states", "method": {"name": "r²SCAN, with Löwdin's projections of the states", "program": "our DFT code", "known_error": "In our tests on 61 crystals, our DFT code and VASP agreed within 0.05 eV on a centre and 1 point on a share nine times in ten, but another choice of orbitals often changes a share by 10 to 60% of itself, and typically moves a centre by 0.1 eV, or by 0.3 for an early metal's d and 0.7 for a metal's p."}, "notes": ["Our DFT code projects the states on free atoms' orbitals, made orthogonal by Löwdin's method, and our own script averages over energy, so counts and shares are approximate.", "A shell's centre is the mean energy of the middle 80% of its filled states, over all its element's atoms, and its marks are the means around their 10% and 90% points. Its count includes its share of the bonds, so a formally empty shell has one too.", "What a shell has below the lowest energy that is counted, as in the 2s bands of N, O and F, is left out, so its count can be short.", "Energies are from the Fermi level, and states are counted down to −12 eV. A shell may have gaps between its marks, so its centre is a mean and needn't be a level. Weight in a distant band can pull a mark far out, and the centre too.", "Densities of states are of both spins, and are converged to about 5%, except beside narrow peaks and in dips. Those at the Fermi level are averaged over about 0.1 eV, so beside a steep edge they take in its tail.", "The rest of the states lies in shells that aren't named, such as most elements' outer s, or in no orbital, as between the atoms. Most metals' empty p shells aren't projected on, so their neighbours' counts and shares take in part of that weight.", "The empty d shell of Ca is projected on for the shares, and not for the counts.", "The d shell of Ca is wide enough to take in part of the neighbours' states, so its weight at the Fermi level can be too high.", "The remaining notes are on the crystal's structure and ground state.", "r²SCAN can give a metal moments that are too large, or that the real one lacks, and can choose the wrong order.", "r²SCAN puts the magnetic metals Cr, Fe and Co too low in energy beside many of their compounds, so this crystal's energy above the hull may be too high."], "caution": "The crystal's structure or ground state is in some doubt; see the notes after the results.", "values": {"filled_shells": {"Cr 3d": {"electrons_per_atom": 4.6, "centre_eV": -3.03, "lower_mark_eV": -5.7, "upper_mark_eV": -0.5}, "N 2p": {"electrons_per_atom": 4.4, "centre_eV": -4.53, "lower_mark_eV": -5.9, "upper_mark_eV": -2.6}}, "states_at_the_fermi_level_per_eV_per_atom": 0.23, "mean_states_per_eV_per_atom_in_ranges_from_the_fermi_level": {"−1.5 to 0 eV": 0.48, "−0.3 to 0 eV": 0.35, "0 to 0.3 eV": 0.24, "0 to 1.5 eV": 0.42}, "shares_at_the_fermi_level_percent": {"Cr 3d": 62, "N 2p": 17, "Ca 3d": 14, "the rest": 7}, "states_at_the_fermi_level_per_eV_per_atom_of_its_element": {"Ca 3d": 0.12, "Cr 3d": 0.51, "N 2p": 0.085}}, "structure": {"cell": {"a": 5.682, "b": 6.9, "c": 8.255, "alpha": 107.7, "beta": 104.54, "gamma": 96.08}, "sites": [["Ca", "2i", 0.1549, 0.1654, 0.2025], ["Ca", "2i", 0.1659, 0.3645, 0.8818], ["Ca", "2i", 0.3153, 0.924, 0.6081], ["Cr", "2i", 0.2063, 0.4594, 0.5674], ["Cr", "2i", 0.3748, 0.6215, 0.2947], ["Cr", "2i", 0.4011, 0.8191, 0.9693], ["N", "2i", 0.1034, 0.5665, 0.3765], ["N", "2i", 0.26, 0.032, 0.9031], ["N", "2i", 0.2595, 0.7252, 0.1085], ["N", "2i", 0.3397, 0.2117, 0.511], ["N", "2i", 0.4632, 0.6073, 0.7939]], "relaxed_in": "r²SCAN", "starting_structure": "a calculated one from the Materials Project"}, "ground_state": {"method": "r²SCAN", "program": "our DFT code", "energy_above_hull_meV_per_atom": 110, "magnetic_order": "antiferromagnetic"}, "notes_on_the_results": {"notes": ["Within 1.5 eV of the Fermi level the density of states, per eV and atom and averaged over about 0.1 eV, is highest (0.77) at −1.00 eV. It stays above half of that from −1.63 to −0.58 eV, which reaches beyond those 1.5 eV. Within 1.5 eV of the Fermi level it is lowest (0.14) at +0.40 eV.", "The remaining notes are on the crystal's structure and ground state.", "Without a U, r²SCAN may turn an insulating nitride with moments into a metal: in our tests HSE06 opened a gap of over 0.3 eV in 12 of 40 such metals."]}, "run_times": {"this_property": ["Our DFT code, r²SCAN single point with density of states, 2 runs (22 atoms, 210 k-points, 1,080-point k-mesh for the density of states, spin-polarised): 8.9 to 10 min each on 16 vCPUs (AMD EPYC).", "Of these, the runs added for the analysis of the shells (methods run: r²SCAN) used 2.4 vCPU-hours.", "Of these, the runs added for the analysis of the Fermi level (methods run: r²SCAN) used 2.7 vCPU-hours.", "A calculation may also rest on runs that weren't added for it."]}}